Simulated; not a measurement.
{"formula": "MgGaF5", "space_group": "Immm", "property": "electric field gradients and quadrupole couplings", "method": {"name": "r²SCAN", "program": "dft", "known_error": "In our tests on 74 crystals, 83 quadrupole couplings of various elements lay typically 10% from the measured ones, and within 25% four times in five, though small ones can be far off."}, "notes": ["The gradients are for atoms at rest. Vzz is the tensor's principal value of largest size. A coupling is the size of eQVzz/h, for the isotope's tabulated quadrupole moment Q (Stone, IAEA, INDC(NDS)-0833, 2021). A site's number counts its element's sites in the structure's order.", "The remaining notes are on the crystal's structure and ground state.", "The gap of a halide in r²SCAN is typically 25 to 35% too narrow, by our tests."], "structure": {"cell": {"a": 3.668, "b": 6.238, "c": 7.507}, "sites": [["Mg", "2a", 0, 0, 0], ["Ga", "2c", 0.5, 0.5, 0], ["F", "2d", 0.5, 0, 0.5], ["F", "4h", 0, 0.3044, 0.5], ["F", "4i", 0, 0, 0.251]], "relaxed_in": "r²SCAN", "starting_structure": "a calculated one from the Alexandria database"}, "values": {"sites": {"Mg": {"Vzz_1e21_V_per_m2": -3.58, "asymmetry": 0.56, "isotope": "25Mg", "quadrupole_coupling_size_MHz": 17.2, "highest_NQR_line_MHz": 4.9}, "Ga": {"Vzz_1e21_V_per_m2": -1.17, "asymmetry": 0.06, "Vzz_axis": "along c (towards a neighbouring F)", "isotope": "69Ga", "quadrupole_coupling_size_MHz": 4.84, "highest_NQR_line_MHz": 2.42}, "F1": {"Vzz_1e21_V_per_m2": 14.5, "asymmetry": 0.2}, "F2": {"Vzz_1e21_V_per_m2": -8.21, "asymmetry": 0.74}, "F3": {"Vzz_1e21_V_per_m2": 11.8, "asymmetry": 0.08}}}, "ground_state": {"method": "r²SCAN", "program": "dft", "energy_above_hull_meV_per_atom": 73, "magnetic_order": "none"}, "notes_on_the_results": {"notes": ["By Löwdin's projections, Ga's p orbital along the axis of Vzz holds 0.36 electrons, and the two across it 0.37 each on average. These counts move charge from anions to cations, so they compare only between sites with like neighbours, and to about 0.03 electron. In our tests an imbalance of under 0.2 electron followed the gradient poorly.", "The remaining notes are on the crystal's structure and ground state.", "Another structure of this formula, one built by analogy with a form of BaGaF₅, in space group P2_12_12_1, lies 36 meV per atom below the crystal."]}, "run_times": {"this_property": ["r²SCAN single point with electric field gradients (7 atoms, 500 k-points): 10 s on 4 vCPUs (Intel Xeon).", "r²SCAN single point (7 atoms, 500 k-points): 10 s on 4 vCPUs (Intel Xeon).", "Together these used 80 vCPU-seconds."]}}